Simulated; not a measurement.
{"material": "amorphous Sn₇₃W₁₉In₈ oxide", "nominal_atomic_percent": {"In": 2.54, "O": 68.25, "Sn": 23.17, "W": 6.03}, "how_its_cells_were_made": "The learned potential PET-MAD-S 1.6 cooled 6 melts of about 99 atoms (starting temperature 3500 to 3800 K) at 77 to 84 K/ps, with its pressure corrected to DFT's, to 45% of their starting temperature, and then to 300 K in a few ps. VASP, in r²SCAN+rVV10 without spin, then relaxed each glass's atoms and volume at 0 K. Springs kept the hot anions from pairing. So fast a quench leaves more disorder than a real glass has, and the composition may really crystallise or unmix.", "cell": "Number 6 of 6. One cell's values scatter about the glass's.", "atoms_in_the_cell": {"In": 2, "O": 67, "Sn": 23, "W": 6}, "structure": {"method": "A learned potential's quench, last relaxed in r²SCAN+rVV10 by our DFT code.", "cubic_cell_side_angstrom": 11.192, "positions_angstrom": {"In": [[5.19, 8.01, 9.01], [3.85, 7.81, 4.05]], "O": [[1.19, 4.15, 3.78], [7.04, 11.02, 6.92], [9.83, 8.87, 4.76], [5.75, 4.19, 10.31], [10.23, 6.86, 3.36], [0.39, 5.62, 8.31], [5.12, 7.83, 5.72], [3.32, 2.89, 4.36], [10.16, 2.9, 8.46], [8.25, 3.86, 0.57], [2.56, 10.71, 8.22], [7.52, 2.05, 9.09], [7.68, 6.29, 4.59], [1.52, 2.97, 1.07], [5.04, 9.82, 8.02], [7.79, 0.49, 2.64], [5.27, 3.95, 6.52], [5.66, 7.78, 11.09], [10.04, 10.61, 2.47], [2.47, 0.34, 4.52], [3.5, 0.8, 2.31], [2.47, 4.1, 7.17], [7.29, 9.35, 5.12], [8.3, 8.53, 2.67], [0.58, 9.3, 9.73], [10.89, 2.93, 5.75], [7.35, 8.26, 9.18], [9.49, 11.12, 8.1], [1.93, 6.92, 3.99], [9.29, 1.13, 10.81], [0.53, 0.86, 9.52], [4.19, 3.07, 1.3], [6.65, 1.98, 0.57], [5.23, 10.51, 4.16], [9.07, 5.52, 6.89], [0.57, 5.7, 1.69], [0.43, 1.26, 3.4], [8.94, 2.95, 3.21], [1.74, 6.53, 10.52], [6.36, 6.51, 7.77], [3.25, 9.48, 5.76], [3.75, 6.61, 8.03], [4.57, 0.91, 6.13], [2.05, 1.59, 6.59], [7.96, 6.5, 0.99], [9.5, 7.19, 9.99], [9.03, 8.15, 7.03], [11.04, 5.75, 5.36], [6.37, 10.75, 10.15], [1.57, 0.13, 0.89], [0.58, 10.29, 6.31], [10.83, 8.26, 1.21], [4.39, 5.73, 4.53], [6.3, 4.81, 2.51], [2.74, 4.14, 10.17], [5.64, 8.0, 2.77], [8.18, 4.88, 9.27], [3.21, 9.14, 2.47], [3.2, 1.15, 10.46], [3.45, 9.34, 10.62], [3.4, 5.51, 2.03], [4.71, 1.89, 8.65], [5.72, 2.55, 3.48], [5.98, 10.34, 1.49], [9.31, 0.51, 5.34], [8.63, 9.78, 0.33], [0.78, 9.23, 3.47]], "Sn": [[8.28, 6.69, 8.33], [7.16, 6.63, 2.75], [5.48, 9.8, 6.1], [5.04, 5.9, 6.46], [4.43, 1.16, 4.15], [6.1, 0.55, 8.53], [3.87, 2.66, 7.08], [2.13, 4.96, 0.65], [1.84, 10.72, 2.77], [0.1, 7.64, 10.56], [7.28, 3.02, 2.17], [4.58, 9.02, 1.01], [4.45, 4.25, 3.18], [7.51, 0.2, 0.42], [1.34, 2.38, 4.82], [2.32, 5.39, 8.7], [9.59, 1.14, 3.55], [8.84, 10.1, 6.33], [10.73, 4.37, 7.04], [1.97, 10.63, 10.15], [6.91, 9.9, 3.22], [9.36, 6.96, 5.36], [7.82, 8.09, 11.07]], "W": [[2.2, 10.81, 6.47], [10.27, 8.89, 2.83], [10.03, 1.24, 9.18], [2.94, 1.89, 0.85], [7.34, 3.58, 10.2], [0.65, 5.83, 3.55]]}}, "density": {"method": "The volume that VASP's r²SCAN+rVV10 gave after the learned potential's quench.", "known_error": "It was 4% from the measured density (root mean square) in 45 oxide glasses and dense films.", "g_per_cm3": 6.08}, "thermal_conductivity": {"method": "Calculated by the harmonic theory of Allen and Feldman, in r²SCAN+rVV10 without spin, by our plane-wave PAW DFT code. That relaxed the cell's atoms again at its volume, to 0.003 eV/Å, and found its force constants by perturbation theory, at 500 eV and Γ. They were interpolated to 4×4×4 wavevectors, with the long-ranged forces of the Born charges. A mode's diffusivity sums its couplings to the others by the heat flux, and we gave that sum's delta function a Gaussian's standard deviation of 1.1 meV, which is four spacings of the lower half of the modes. The modes have Bose–Einstein statistics, and the structure is frozen at every temperature. Anharmonicity, the long free paths of sound waves, any electrons' heat and a film's interfaces are left out.", "known_error": "It usually reads low, and it failed its check on films. For about 55 bulk oxide glasses at room temperature, it gave a median 0.8 of the measured value, and 0.65 to 1.1 for eight in ten. About a quarter of those were measured as diffusivities, which we multiplied by our own heat capacities. For 19 oxide and nitride films the median was 0.8 too, but that range was 0.5 to 1.6, and it predicted the changes between one laboratory's films no better than assuming none. In–Zn and In–Ga–Zn oxides read 0.45 to 0.75, and no oxide of Hf or Zr could be checked. Other temperatures are nearly unchecked, and the cold values can be much lower still, as Si₃N₄'s was at 100 K.", "at_300_k_w_per_m_k": 0.581, "along_x_y_and_z_at_300_k_w_per_m_k": [0.541, 0.597, 0.607], "by_temperature_w_per_m_k": {"100 K": 0.34, "150 K": 0.436, "200 K": 0.501, "250 K": 0.548, "300 K": 0.581, "400 K": 0.624, "500 K": 0.649, "600 K": 0.663}}, "dielectric_response": {"method": "Perturbation theory in r²SCAN+rVV10 by our DFT code, on a shifted 2×2×2 mesh, with the ions' part from the harmonic modes at Γ. One soft mode can dominate that part in a cell.", "known_error": "These weren't themselves checked against measurements. In 356 oxide cells both constants were a median 2% above those of a method in VASP, whose static constant erred by about 25% against measured oxides. That one was 1.6 to 1.8 times too high for five of nine films with much La or Zr, and only 0.4 to 0.6 of the four highest measured constants, those of Nb₂O₅, SrTa₂O₆, LaLuO₃ and a bismuth borate.", "electronic_dielectric_constant": 3.9, "static_dielectric_constant": 13.0, "mean_born_charges_e": {"In": 3.59, "O": -1.98, "Sn": 4.11, "W": 5.09}}, "run_times": ["r²SCAN+rVV10 relaxation, perturbation theory with a field and Allen–Feldman sums in our DFT code (98 atoms): 674 s on 16 vCPUs (AMD EPYC)."]}